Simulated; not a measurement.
{"formula": "BiOBr", "space_group": "P4/nmm", "property": "relaxed structure and ground state", "method": {"name": "B3LYP", "program": "dft", "in_general": "The crystal is relaxed with density functional theory in a plane-wave PAW code, using B3LYP, a hybrid functional that was fitted to molecules, with a fifth of exact exchange, with spin. DFT starts from a learned potential's guess (PET-MAD or PET-OMat) where that lies near the starting structure, and from the starting structure too where the guess goes far. A few collinear magnetic orders are tried wherever a moment survives, and the relaxation keeps the starting symmetry unless such an order lowers it. All this is at 0 K, for perfectly ordered crystals, without zero-point energy, spin–orbit coupling, a Hubbard U or long-range dispersion forces. Here r²SCAN relaxes each crystal first and searches its magnetic orders. B3LYP then relaxes it again on a coarser k-mesh, and its energy is corrected to the usual mesh by the change that r²SCAN shows between the two. In HSE06, where we tested it, that leaves an error of about 2 meV per atom in an insulator, and up to 20 in a metal. Where both functionals give a crystal no moments and a gap of over 0.15 eV, and r²SCAN shows that the coarser mesh displaces its structure, that is corrected in the same way.", "caveats": ["Spin–orbit coupling, which is left out, may narrow this gap. In our tests on 266 insulators with bismuth, pooled over methods from PBE and r²SCAN to hybrids and G₀W₀, it took 0.45 eV off the gap in the median, and up to 1.7."]}, "caution": "Some of these results are doubtful; see the notes after them.", "structure": {"origin_choice": 2, "cell": {"a": 3.957, "c": 11.711}, "sites": [["Bi", "2c", 0.25, 0.25, 0.107], ["O", "2a", 0.75, 0.25, 0], ["Br", "2c", 0.25, 0.25, 0.7522]], "relaxed_in": "B3LYP", "starting_structure": "a measured one from the Crystallography Open Database", "before_relaxation": {"space_group": "P4/nmm", "origin_choice": 2, "cell": {"a": 3.916, "c": 8.077}, "sites": [["Bi", "2c", 0.25, 0.25, 0.154], ["O", "2a", 0.75, 0.25, 0], ["Br", "2c", 0.25, 0.25, 0.653]]}}, "values": {"volume_Å3_per_atom": 30.56, "density_g_per_cm3": 5.52, "formation_energy_eV_per_atom": -1.115, "band_gap_eV": 3.66, "least_direct_gap_eV": 4.03, "magnetic_order": "none"}, "measured": ["Measured at an unlisted temperature: a = 3.916 Å and c = 8.077 Å (Wyckoff, Crystal Structures, volume 1, 1963; COD 9009161). The relaxed volume is 48.0% larger. In the measured cell, the relaxed fractional coordinates put every atom within 0.81 Å of its measured place."], "notes_on_the_results": {"notes": ["Relaxed BiOBr: space group P4/nmm, 6 atoms in the primitive cell, 30.56 Å³ per atom, 5.52 g/cm³", "Neighbours: Bi has 4 O at 2.34 Å and 4 Br at 3.25 Å. O has 4 Bi at 2.34 Å. Br has 4 Bi at 3.25 Å. The shortest Bi–Bi distance is 3.76 Å.", "The strongest bonds, judged by their lengths, form layers, and the shortest contact between those is Br–Br at 6.54 Å.", "Formation energy: −1.115 eV per atom, from rhombohedral Bi (space group R-3m), O₂ molecules and solid Br₂ (space group Cmce).", "Magnetism: no moments.", "r²SCAN had relaxed the crystal to 21.94 Å³ per atom.", "Band gap (B3LYP): 3.66 eV, indirect, from a point near k = (0.2, 0.18, 0.18) to Z. The least direct gap is 4.03 eV, at Z. Spin–orbit coupling, which is left out, may narrow this gap. In our tests on 266 insulators with bismuth, pooled over methods from PBE and r²SCAN to hybrids and G₀W₀, it took 0.45 eV off the gap in the median, and up to 1.7. On this structure r²SCAN's gap is 2.77 eV, from a point near k = (0.2, 0.18, 0.18) to Γ, and its least direct gap is 3.13 eV. Here k is in the reciprocal axes of the conventional cell."], "on_the_method": {"caveats": ["Its layers, chains or molecules are all but unbound in this functional, so its volume probably depends on where the relaxation stopped."]}}, "run_times": {"this_calculation": ["r²SCAN single point, 3 runs (6 atoms): from 3 s (36 k-points) to 5 s (64 k-points, spin-polarised) on 4 vCPUs (AMD EPYC), summing to 12 s.", "r²SCAN relaxation, 2 runs (6 atoms): 10 s (294 k-points, 4 steps) and 12 s (64 k-points, 8 steps) on 4 vCPUs (AMD EPYC).", "B3LYP relaxation, 2 runs (6 atoms): 35 s (36 k-points, 2 steps) and 5.5 min (75 k-points, 25 steps) on 16 vCPUs.", "r²SCAN single point with band energies, 3 runs (6 atoms, 50 k-points): from 4 s (bands at 23 k-points) to 6 s (bands at 45 k-points) on 4 vCPUs (AMD EPYC), summing to 14 s.", "B3LYP single point with band energies (6 atoms, 50 k-points, bands at 2 k-points): 15 s on 16 vCPUs (AMD EPYC).", "Together these used 1.7 vCPU-hours."]}}